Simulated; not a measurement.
{"formula": "Bi2Te2O5(TeO3)2", "space_group": "P2_1/c", "property": "point defect", "of": {"defect": "Fe on Te's site", "site": ["Te", "4e", 0.0351, 0.1643, 0.2542]}, "method": {"name": "HSE06 supercell at one k-point, with the atoms held where r²SCAN left them after a search in PBEsol, and corrected for its size", "program": "VASP 6.6.1, with our DFT code for the band gap and the permittivities, and pydefect 0.10.1 for the correction", "known_error": "Twelve levels of V to Ni in five semiconductors, none an oxide or halide, lay 0.2 eV too near the valence band on average and up to 0.75."}, "notes": ["In such a compound of Bi, HSE06's gap may be too wide as well as too narrow, and the levels' depths err with it.", "The remaining notes are on the crystal's structure and ground state.", "Without spin–orbit coupling, the gap in r²SCAN of a compound of Pb, Bi or Po can be far wider than the real one, as it is in PbTe and Bi₂Te₃.", "With spin–orbit coupling a gap in r²SCAN is usually too narrow, so it needn't be nearer the real one than the gap without."], "caution": "Some of these results are doubtful; see the notes after them.", "values": {"host_band_gap_eV": 4.07, "stable_charges": [4, 1, 0, -1, -2], "further_charges_may_be_stable": true, "transition_levels": [{"charges": "+4/+1", "above_valence_band_eV": 0.65, "below_conduction_band_eV": 3.41}, {"charges": "+1/0", "above_valence_band_eV": 0.67, "below_conduction_band_eV": 3.4}, {"charges": "0/-1", "above_valence_band_eV": 0.93, "below_conduction_band_eV": 3.14}, {"charges": "-1/-2", "above_valence_band_eV": 2.09, "below_conduction_band_eV": 1.98}]}, "structure": {"cell": {"a": 7.019, "b": 8.015, "c": 19.64, "beta": 105.76}, "sites": [["Bi", "4e", 0.143, 0.1183, 0.0778], ["Bi", "4e", 0.347, 0.6106, 0.915], ["Te", "4e", 0.0351, 0.1643, 0.2542], ["Te", "4e", 0.1827, 0.6431, 0.0722], ["Te", "4e", 0.3395, 0.1197, 0.926], ["Te", "4e", 0.4874, 0.0846, 0.7424], ["O", "4e", 0.0571, 0.6762, 0.9702], ["O", "4e", 0.0637, 0.6466, 0.3444], ["O", "4e", 0.0991, 0.0717, 0.958], ["O", "4e", 0.2062, 0.5226, 0.7666], ["O", "4e", 0.2077, 0.154, 0.7493], ["O", "4e", 0.2439, 0.169, 0.3925], ["O", "4e", 0.321, 0.6544, 0.5836], ["O", "4e", 0.3673, 0.519, 0.0373], ["O", "4e", 0.3856, 0.6033, 0.1885], ["O", "4e", 0.4616, 0.1724, 0.0218], ["O", "4e", 0.4765, 0.224, 0.6649]], "relaxed_in": "r²SCAN", "starting_structure": "a measured one from the Crystallography Open Database"}, "ground_state": {"method": "r²SCAN", "program": "our DFT code", "energy_above_hull_meV_per_atom": 0, "magnetic_order": "none"}, "notes_on_the_results": {"notes": ["Charges from +4 to −4 were calculated, in a supercell of 136 atoms whose images lie 10.7 Å apart. There, at one mean-value k-point, away from Γ, VASP relaxed 51 defect structures with PBEsol, and then, with r²SCAN, the best at each charge that the defect held. A relaxation stops, often at its first step in the second functional, once it is predicted to gain under 4 meV more in the first or 8 meV in the second, and that gain is counted. One that runs out of steps may have up to 50 meV left. The size correction (after Kumagai and Oba) uses a static permittivity of 25 to 30 by axis. Of three sites it is on the one that is lowest at a charge of −2, by 0.12 and 0.14 eV in PBEsol. Its other charges were started only there, and on another site its levels may differ. Of the four sites that Te has, only three were calculated.", "VASP then ran HSE06 on seven of the defect's structures and on the perfect cell, with the atoms held. Those are the states that were stable in r²SCAN or might become so, and the hybrid hasn't tested any other charge. The valence-band top is the perfect cell's highest level, moved by r²SCAN's step from its k-point to the true top, and the gap of 4.1 eV is HSE06's by our DFT code. These values leave out spin–orbit coupling, which narrows the ground state's gap by 0.27 eV.", "As the Fermi level rises through the gap, the defect's charge goes from +4 to +1, then 0, then −1, then −2. (+4/+1) lies 0.65 eV above the valence-band top and 3.41 eV below the conduction-band bottom. It takes more than one electron at once (negative U), and there the charge +3 lies 0.14 eV higher and +2 lies 0.88 eV higher. (+1/0) lies 0.67 eV above the valence-band top and 3.40 eV below the conduction-band bottom. (0/−1) lies 0.93 eV above the valence-band top and 3.14 eV below the conduction-band bottom. (−1/−2) lies 2.09 eV above the valence-band top and 1.98 eV below the conduction-band bottom.", "Counting from the valence-band top, the study from r²SCAN's energies, in the same gap, has (+4/0) at 0.93 eV; (0/−1) at 1.51 eV; (−1/−2) at 2.30 eV.", "At a charge of −2, with four unpaired electrons and 94% of the atoms' spin on one Fe, it has 3 O at 1.90 to 1.96 Å, where Te had 3 O at 1.88 to 1.91 Å, and lies 0.6 Å off the site. At a charge of −1, with five unpaired electrons and 86% of the atoms' spin on one Fe, it has 4 O at 1.82 to 2.19 Å, where Te had 3 O at 1.88 to 1.91 Å, and lies 0.5 Å off the site. At a charge of 0, with four unpaired electrons and 88% of the atoms' spin on one Fe, it has 4 O at 1.71 to 1.97 Å, where Te had 3 O at 1.88 to 1.91 Å, and lies 0.9 Å off the site, and one O atom has moved 0.7 Å off its site. At a charge of +1, with five unpaired electrons and 72% of the atoms' spin on one Fe, it has 5 O at 1.74 to 2.08 Å, where Te had 3 O at 1.88 to 1.91 Å, and lies 1.2 Å off the site, and 2 O atoms have moved 0.7 to 1.0 Å off their sites. At a charge of +4, with two unpaired electrons and 81% of the atoms' spin on one Fe, it has 4 O at 1.60 to 1.73 Å, where Te had 3 O at 1.88 to 1.91 Å, and lies 0.6 Å off the site, and 2 O atoms have moved 1.2 to 1.6 Å off their sites.", "At a charge of +4, HSE06 leaves a force of 0.8 eV/Å, net of any in the perfect cell, on an atom, so that state might gain up to some tenths of an eV by relaxing.", "At a charge of −4 at least one starting structure didn't settle, or rearranged the whole cell, and is left out. Where Fe has a partly filled d or f shell, its levels are less sure, since its structures and spins are r²SCAN's, and a hybrid too can misplace such a shell.", "No charge more positive than +4 was calculated, though it may reach one, so a level may be missing. Only the nearest neighbours are listed, so longer bonds may be left out.", "The remaining notes are on the crystal's structure and ground state.", "The ground state's band edges weren't searched for again with spin–orbit coupling, so its gap with that may be too wide."]}, "run_times": {"this_property": ["Our DFT code, r²SCAN single point (68 atoms, 12 k-points): 15 s on 16 vCPUs (AMD EPYC).", "Our DFT code, HSE06 single point with band energies (68 atoms, 4 k-points, bands at 3 k-points): 6.6 min on 32 vCPUs (AMD EPYC).", "Our DFT code, r²SCAN single point with band energies (68 atoms, 24 k-points, bands at 4 k-points): 29 s on 16 vCPUs (AMD EPYC).", "Our DFT code, r²SCAN DFPT Γ-point phonons, permittivity and Born charges with their ground state (68 atoms, 12 k-points, further k-points of its own for the field's response): 11 min on 16 vCPUs (AMD EPYC).", "Our DFT code, r²SCAN DFPT Γ-point phonons with their ground state (68 atoms, 40 k-points): 42 min on 16 vCPUs (AMD EPYC).", "pydefect, finite-size charge corrections, 61 runs: 2 to 5 s each on 4 vCPUs, summing to 3.1 min.", "Its runs, timed or not, include those on the perfect crystal, and the semilocal search for the defect's structures."]}}